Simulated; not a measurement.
{"step": "WCl6* → WCl5* + Cl*", "covered_by": "Cl*, 8 in the cell, or 6.4 a nm²", "face": "tetragonal WSi₂(112)", "about": "Part of a network of reactions for the thermal atomic layer deposition of WSi2 on itself. The slab was cut from the crystal at rev-vdW-DF2's lattice (a = 3.226, c = 7.858 Å), and is 8.4 Å thick, with its lowest 57% of atoms held and Si outermost. In rev-vdW-DF2 it had the lowest surface energy of 19 endings of 9 low-index faces that aren't polar, each in its smallest cell, at chemical potentials midway between those of the film's equilibria with its two neighbouring solids. In rev-vdW-DF2's tests of this slab with Cl, CO and an adatom, a finer k-mesh than the energies' moved an energy of adsorption by up to 0.005 eV (0.3%), a wider cell (where the site was the same) by 0.04 eV (2.4%), and more held layers by 0.09 eV (5.5%), where the percentages are of those energies' mean size. Its outer atoms shift off their symmetric places, in patterns that lie within 0.02 eV a cell of one another. The film is taken to be this form of the crystal, though it may grow in another, or be amorphous.", "method": "Plane-wave PAW DFT in our DFT code. rev-vdW-DF2 made the structures and vibrations, from starts that learned potentials proposed, and r²SCAN+rVV10, optB88-vdW and RPBE are single points on those structures. optB88-vdW is close kin to rev-vdW-DF2, so their agreement shows little. RPBE has no dispersion, so it binds large fragments too weakly, to the slab and to each other. A star marks what is adsorbed. Energies are electronic, with no zero-point energy unless they say so. PET-MAD ran with D3 dispersion. The slab is W24Si60, with its lowest 48 atoms held, in a cell of 1.24 nm² by 30 Å, with a dipole correction. Its k-mesh is 2×2 shifted for structures and 3×3 for energies, which are extrapolated from a Gaussian smearing of 0.2 eV. Each energy had a search for lower electronic states. rev-vdW-DF2's also tested for a magnet, and the other methods have spin only where it found one. In a bond or a structure the slab's atoms are marked (s) and the layer's (l), and z is from the slab's highest atom under the layer alone. Atoms count as bonded within 1.22 times the sum of their covalent radii plus 0.1 Å, and hollows of different stacking aren't told apart. Wavenumbers are with the slab held still, so by the reduced mass the stretch of a bond to one of its atoms is too low, by up to about half where that atom is much the lighter. The layer is held still too, so the stretch of a heavy atom's bond to one of its light atoms can be several times too low. The layer's copies are spectators, and whatever the equation names is added to them. Every structure has that same count, which stay whole on the slab but are arranged anew, and its energy is taken against the layer alone, as its own search arranged it, which needn't be the lowest way. What is added can squeeze the spectators into the rest of a small cell, which can cost more than on a wide face at this coverage. Only a metal atom that is added, bare or in a complex, may bond to spectators, and not if one of its ligands is their like. Any other bond to one counts as another species, and so as another step. Whether such a layer would form, or last at a process's temperature, isn't tested here. Each reactant and product is at its lowest found, in a cell of its own with the whole layer. But WCl6* was sought by landing the free molecule, so a lower form may lie behind a barrier. A path may pass through such a form, and the values still count from the given one.", "the_layer_alone_in_rev-vdW-DF2": {"copies_by_their_bonds": {"Cl to 1 Si": 6, "Cl to 1 Si and 1 W": 2}, "it_rebuilds_the_face": "It moves atoms of the slab by up to about 1.3 Å."}, "search": "The learned potential PET-MAD began 18 scans and 40 guesses with the bonds half made, tried tops in 64 further arrangements of the spectators, and refined the lowest. DFT tried 2 of its lowest paths, and a lower one may exist. Moves between sites, of the spectators too, are taken to be faster than the step.", "known_errors": ["Against 15 barriers of small molecules on Ru, Rh, Ir and NiAl, derived from measurements (three are those of functionals that match molecular beams, one of them RPBE), the mean absolute error was 0.41 eV (46% of the mean size) in rev-vdW-DF2, 0.50 (55%) in r²SCAN+rVV10, 0.35 (39%) in optB88-vdW and 0.16 (18%) in RPBE. On average rev-vdW-DF2 put the 7 from the gas 0.56 eV (77%) too low, the 5 splittings on the surface 0.29 eV (31%) too low and the 3 recombinations 0.28 eV (22%) too high. In rev-vdW-DF2, 29 differences between them of over 0.2 eV (0.87 on average) were 58% off, and 86% had the right sign. So rev-vdW-DF2 missed our pass mark (0.2 eV and 25%, with differences under 50% off and 85% right in sign). RPBE met it. Trends between faces are barely tested. No measured case had a halogen, a precursor or a large ligand, or was on Mo or a silicide.", "In all 26 whole reactions that were checked against tabulated enthalpies (of metal halides, carbonyls and RuO₄), all four methods put the way from the gaseous precursor to the film too far uphill, by a mean 1.6 to 1.9 eV a molecule (47% to 57% of the mean size). Their spread doesn't show this error, and how it's shared among the steps is unknown.", "That check is of clean faces. Among spectators only two values were checked, water's binding among O on Ru and CO's barrier to burning among O on Rh (with 0.44 of a layer, against the measured 0.5), and the mean absolute error was 0.18 eV (20% of the mean size) in rev-vdW-DF2, 0.33 (37%) in r²SCAN+rVV10, 0.18 (21%) in optB88-vdW and 0.27 (30%) in RPBE. These are too few for a pass.", "A lower arrangement may exist. A fragment that is no step's reactant has seldom had such a start.", "Of 161 random states and tops on covered faces, a search twice as long from another seed found one lower by over 0.1 eV for 29 (18%), by 1.12 eV at most, and only a higher one for 25. It found one for 1 of the 2 that had none.", "In 14 random cases with no spin in the narrower cells, VASP's r²SCAN+rVV10 gave the saddles' heights over their two ends within 0.008 eV of this program's on average (1.0% of their mean size), and 0.04 eV at worst."], "outcome": "The top is a saddle that was converged on DFT's forces, with a negative curvature along its mode. DFT relaxations from its two sides gave the structures before and after it. Those could stop at 0.05 eV/Å, so either may be a shelf and no true minimum.", "top_above_the_reactants_eV": {"covered": {"rev-vdW-DF2": 0.36, "r²SCAN+rVV10": 0.25, "optB88-vdW": 0.38, "RPBE": 0.87, "range": "0.62 eV, 133% of their mean size (0.13 eV without RPBE)"}, "clean": {"rev-vdW-DF2": 0.03, "r²SCAN+rVV10": 0.01, "optB88-vdW": 0.02, "RPBE": -0.04}}, "top_above_the_free_molecule_eV": {"covered": {"rev-vdW-DF2": -0.32, "r²SCAN+rVV10": -0.58, "optB88-vdW": -0.52, "RPBE": 1.39, "range": "1.97 eV, 280% of their mean size (0.26 eV without RPBE)", "signs": "differ, but only by RPBE's"}, "clean": {"rev-vdW-DF2": -2.24, "r²SCAN+rVV10": -2.82, "optB88-vdW": -2.4, "RPBE": -1.34}}, "rise_of_the_top_from_the_clean_face_eV": {"rev-vdW-DF2": 1.92, "r²SCAN+rVV10": 2.24, "optB88-vdW": 1.88, "RPBE": 2.73, "range": "0.85 eV, 39% of their mean size (0.36 eV without RPBE)", "signs": "agree"}, "rates": {"about": "By transition-state theory, at kT/h over the highest in free energy of the top and the two sides, with no tunnelling, diffusion or count of equivalent paths. Where two fragments meet, a constant is per site, and is to be multiplied by both coverages. The adsorbate's atoms vibrate harmonically on a rigid slab, with imaginary modes and those under 50 cm⁻¹ raised to that, which understates the entropy of what is loosely bound. They leave out the layer's own vibrations and the entropy of its arrangements. The products apart have no energy here, so no rise to them is counted.", "°C": [200, 300, 400], "forward": {"rev-vdW-DF2_zero_point_change_to_the_top_eV": -0.01, "rev-vdW-DF2_prefactor_over_the_top_at_300_°C_per_s": "1.6e+12", "log10_rate_constant_per_s": {"rev-vdW-DF2": [8.4, 9.1, 9.6], "r²SCAN+rVV10": [9.6, 10.1, 10.4], "optB88-vdW": [8.2, 8.9, 9.4], "RPBE": [3.0, 4.6, 5.7], "range": [6.6, 5.5, 4.7], "range_without_RPBE": [1.4, 1.2, 1.0]}}, "from_the_gas": {"about": "Of an ideal gas that is trapped at every collision, and then either leaves or takes this step, on 15 sites a nm². It assumes a free way to where the path begins, which may be a ready hole in the layer, so the real chance may be orders of magnitude lower.", "collisions_per_site_and_s_at_10_Pa": [4100.0, 3700.0, 3400.0], "log10_chance_per_collision_if_the_way_in_is_free": {"rev-vdW-DF2": [-1.2, -1.5, -1.8], "r²SCAN+rVV10": [0.0, -0.1, -0.2], "optB88-vdW": [0.0, -0.2, -0.5], "RPBE": [-19.4, -16.6, -14.6], "range": [19.4, 16.5, 14.4], "range_without_RPBE": [1.2, 1.4, 1.6]}}}, "in_rev-vdW-DF2": {"apart": {"WCl6*": "Cl to 1 Si", "WCl5*": "Cl to 1 Si"}, "along_the_path": {"before": {"eV_against_the_top_on_the_structures_mesh": -0.04, "parting_W1–Cl3_Å": 2.67, "bonded": "Cl to 1 Si (×2)"}, "top": {"eV_against_the_top_on_the_structures_mesh": 0.0, "parting_W1–Cl3_Å": 3.05, "bonded": "Cl to 1 Si (×2)"}, "after": {"eV_against_the_top_on_the_structures_mesh": -0.21, "parting_W1–Cl3_Å": 4.41, "bonded": "Cl to 1 Si (×2)"}}, "at_the_top": {"bonds_to_the_slab_Å": {"Cl3–Si(s)": [2.15], "Cl7–Si(s)": [2.33]}, "own_bonds_Å": {"W1–Cl2": 2.27, "W1–Cl4": 2.28, "W1–Cl5": 2.23, "W1–Cl6": 2.26, "W1–Cl7": 2.54}, "bader_charge_e": -0.99, "bader_charges_e": {"W1": 2.0, "Cl2": -0.42, "Cl3": -0.7, "Cl4": -0.43, "Cl5": -0.38, "Cl6": -0.43, "Cl7": -0.63}, "work_function_eV": {"the_layer_alone": 5.46, "with_it": 5.52}, "moment_of_the_cell_μB": 1.37, "wavenumbers_cm-1": "23i 29 41 49 60 71 102 107 111 120 132 146 160 169 199 235 260 357 377 388 401", "to_the_nearest_spectators_Å": ["Cl7–Cl(l) 3.20", "Cl6–Cl(l) 3.27", "Cl6–Cl(l) 3.29"], "structure_Å": "W1 0.00 0.00 3.64; Cl2 -0.53 -2.19 3.91; Cl3 1.55 -1.48 1.47; Cl4 1.63 -0.12 5.23; Cl5 -1.53 1.08 4.85; Cl6 1.09 1.64 2.53; Cl7 -1.55 -0.18 1.63; Si(s) 1.58 -1.03 -0.64; Si(s) -2.55 1.40 0.26; Cl(l) -3.73 2.15 1.81; Cl(l) -0.94 2.96 0.33; Cl(l) 2.97 3.59 0.66"}}, "notes": ["WCl5* is bound differently on the clean face (W to 2 Si and 1 W; Cl to 1 Si (×4)), so the two faces' values are of unlike states.", "Where a top lies below the reactants or the products, the barrier is only the rise to the higher of those.", "In RPBE the reactant lies above the free molecule at this structure, so barriers and rates from that state mean little there."], "doubts": ["The barrier to getting through the layer from the gas has no estimate here, and may be what limits this step.", "Some of these results are doubtful; see the notes after them."], "notes_on_the_results": {"doubts": ["WCl6*, with the layer, moves an atom of the slab by about 1.66 Å, so it doesn't simply lie on the face as that was cut.", "On PET-MAD 18 of 112 starts of WCl6* broke up, so it may split where it reaches the slab, as most of those starts put it in a ready hole in the layer. Its state is only the lowest that stayed whole.", "In WCl6* one W–Cl bond is 2.81 Å, against another's 2.24, so that ligand has nearly left.", "In rev-vdW-DF2 1 of 5 starts of WCl6* on the clean face didn't stay as they were. The lowest of those became WCl5* + Cl*, 0.02 eV above the given state, which may be short-lived.", "WCl5*, with the layer, moves an atom of the slab by about 1.64 Å, so it doesn't simply lie on the face as that was cut.", "The top, with the layer, moves an atom of the slab by about 1.67 Å, so it doesn't simply lie on the face as that was cut."]}, "run_times": ["a search for a fragment's layers with the learned potential PET-MAD (102 atoms): 2,910 s on 16 vCPUs (AMD EPYC).", "anneals by molecular dynamics, and relaxations with a learned potential, and not DFT (92 atoms): 104 s on one shared H100.", "relaxations with a learned potential, and not DFT (92 atoms): 2 s on one shared H100.", "rev-vdW-DF2 relaxation of a slab in our DFT code, 5 runs (92 atoms): 60 to 122 s each on 16 vCPUs (AMD EPYC, Intel Xeon).", "rev-vdW-DF2 single point on a slab in our DFT code, with a search for lower electronic states, 4 runs (92 to 99 atoms): 25 to 503 s each on 16 vCPUs (AMD EPYC).", "a search for a fragment's poses with the learned potential PET-MAD (91 atoms): 1,088 s on 16 vCPUs (AMD EPYC).", "a search for a step's saddles with the learned potential PET-MAD, 2 runs (91 to 99 atoms): 723 to 2,304 s each on 16 vCPUs (AMD EPYC, Intel Xeon).", "a search for a fragment's poses among spectators with the learned potential PET-MAD (99 atoms): 1,109 s on 16 vCPUs (Intel Xeon).", "rev-vdW-DF2 search for a saddle and its ends in our DFT code, with the learned potential PET-MAD choosing the steps (99 atoms): 2,020 s on 16 vCPUs (Intel Xeon).", "r²SCAN+rVV10 single point on a slab in our DFT code, with a search for lower electronic states, 2 runs (92 to 99 atoms): 133 to 1,922 s each on 16 vCPUs (AMD EPYC, Intel Xeon).", "optB88-vdW single point on a slab in our DFT code, with a search for lower electronic states, 2 runs (92 to 99 atoms): 37 to 292 s each on 16 vCPUs (AMD EPYC).", "RPBE single point on a slab in our DFT code, with a search for lower electronic states, 2 runs (92 to 99 atoms): 67 to 316 s each on 16 vCPUs (AMD EPYC, Intel Xeon).", "rev-vdW-DF2 force constants of an adsorbate by finite differences in our DFT code, 2 runs (99 atoms): 984 to 1,356 s each on 16 vCPUs (Intel Xeon)."]}